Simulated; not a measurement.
{"formula": "C10H10N12O2Zn", "space_group": "P2_1/c", "property": "refractive index and optical absorption", "method": {"name": "r²SCAN+rVV10 by independent particles, moved to HSE06's gap, without excitons, local fields, phonons or spin–orbit coupling", "program": "dft", "known_error": "In our tests on three crystals of molecules or rare-gas atoms the refractive index was 6 to 9% too high, partly because their relaxed cells are denser than the measured ones."}, "notes": ["Local fields, which are strong in a molecule or a molecular ion, would lower the index most along its bonds, and can halve the birefringence, though they hardly changed a carbonate's.", "The onsets rest on HSE06's gap, which is too narrow in such crystals, and leave out excitons, which lower a real edge and so take back much of that error, or reverse it. In our two tests, that gap lay 0.3 and 0.4 eV above the measured edge of absorption.", "The remaining notes are on the crystal's structure and ground state.", "In a crystal of molecules, the gap in r²SCAN+rVV10 was typically 35 to 45% narrower than by G₀W₀ in our tests."], "values": {"refractive_index_at_long_wavelengths": 1.8, "electronic_permittivity": 3.24, "refractive_index_at_589_nm": 1.85, "refractive_index_at_589_nm_by_polarisation": {"at 49° from c": 1.53, "along b": 1.89, "at 31° from a": 2.08}, "birefringence_at_long_wavelengths": 0.486, "birefringence_at_589_nm": 0.548, "abbe_number": 22, "onset_of_direct_absorption_at_1_per_μm_eV": 4.22, "onset_above_band_gap_eV": 0.18, "onset_of_direct_absorption_at_10_per_μm_eV": 4.48, "direct_absorption_at_589_nm_per_μm": 0, "efficiency_of_an_ideal_solar_cell_0.5_μm_thick_by_direct_absorption_percent": 0.0}, "structure": {"cell": {"a": 6.092, "b": 11.284, "c": 10.422, "beta": 108.44}, "sites": [["Zn", "2a", 0, 0, 0], ["C", "4e", 0.0411, 0.2451, 0.5698], ["C", "4e", 0.1094, 0.1266, 0.5858], ["C", "4e", 0.1255, 0.7048, 0.3725], ["C", "4e", 0.2809, 0.2237, 0.9433], ["C", "4e", 0.3472, 0.1577, 0.4595], ["O", "4e", 0.2495, 0.5241, 0.6882], ["N", "4e", 0.1292, 0.18, -0.0011], ["N", "4e", 0.1956, 0.5923, 0.3938], ["N", "4e", 0.2256, 0.7415, 0.7914], ["N", "4e", 0.2621, 0.083, 0.5313], ["N", "4e", 0.3411, 0.577, 0.3228], ["N", "4e", 0.359, 0.6765, 0.2617], ["H", "4e", 0.037, 0.0667, 0.6433], ["H", "4e", 0.2489, 0.6033, 0.7299], ["H", "4e", 0.352, 0.1629, 0.8861], ["H", "4e", 0.4075, 0.5058, 0.6894], ["H", "4e", 0.4709, 0.1229, 0.414]], "relaxed_in": "r²SCAN+rVV10", "starting_structure": "a measured one from the Crystallography Open Database"}, "ground_state": {"method": "r²SCAN+rVV10", "program": "dft", "energy_above_hull_meV_per_atom": 248, "magnetic_order": "none"}, "notes_on_the_results": {"notes": ["Every transition is moved up by 1.12 eV, which makes the least direct gap 4.04 eV, as in HSE06. That is also its band gap.", "The transition across r²SCAN+rVV10's least direct gap, at Γ, is weak: its Kane energy 2|p|²/m is 0.06 eV, as a mean over polarisations. That is summed over the 2 transitions within about 0.03 eV of the lowest. The first transition at that point whose mean Kane energy is 1 eV or more lies 0.48 eV higher.", "Some polarisation reaches 1 per μm at 4.07 eV, and at 4.36 eV all of them do, a spread of 0.30 eV. The first polarisation lies at 29° from a and the last along b, 90° apart.", "Up to 11 eV, the mean ε₂, smoothed by 0.1 eV, has 6 peaks, of which the lowest in energy and the most prominent are 5.0 at 4.8 eV, 2.9 at 5.6 eV, 3.1 at 7.3 eV and 3.4 at 8.1 eV.", "The remaining notes are on the crystal's structure and ground state.", "Its volume ends 5% smaller than in the measured structure from which it began. The calculation leaves out thermal and zero-point expansion."]}, "run_times": {"this_property": ["HSE06 single point with band energies (70 atoms, 20 k-points, bands at 7 k-points): 72 s on 32 vCPUs (Intel Xeon).", "r²SCAN+rVV10 single point with independent-particle optics (70 atoms, 36 k-points, 300 bands, k·p interpolation between the k-points): 96 s on 16 vCPUs (Intel Xeon).", "r²SCAN+rVV10 single point with independent-particle optics (70 atoms, 36 k-points, 1 k-point for the optics, 97 empty bands): 74 s on 16 vCPUs (Intel Xeon).", "Together these used 84 vCPU-minutes."]}}